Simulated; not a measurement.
{"formula": "Cs6Cd2O5", "space_group": "Cm", "property": "relaxed structure and formation energy", "method": {"name": "r²SCAN+rVV10", "program": "dft"}, "notes": ["A learned potential took the relaxation's first steps, and DFT finished it. No distortion of lower symmetry was looked for, except any that an order of spins or orbitals brings, so the crystal may be unstable against one.", "The hull is built from a list of measured and predicted phases of these elements, in the same method. Most of those were relaxed by a learned potential and then loosely by DFT, which in a few left the potential's cell as it was.", "A label such as Cs1 counts that element's sites, in the structure's order.", "The formation energy is relative to bcc Cs, hcp Cd and O₂ molecules.", "Our list of phases has no other structure of this formula, so none was compared.", "The gap of an oxide of Zn, Cd, In or tetravalent Sn in r²SCAN+rVV10 is often half the real one."], "structure": {"cell": {"a": 7.449, "b": 12.664, "c": 7.402, "beta": 89.95}, "sites": [["Cs", "2a", 0, 0, 0], ["Cs", "2a", 0.3113, 0, 0.6277], ["Cs", "4b", 0.1463, 0.2871, 0.8108], ["Cs", "4b", 0.1632, 0.265, 0.3155], ["Cd", "2a", 0.4384, 0, 0.1326], ["Cd", "2a", 0.8608, 0, 0.5047], ["O", "2a", 0.6128, 0, 0.3585], ["O", "4b", 0.3232, 0.1372, 0.0235], ["O", "4b", 0.4719, 0.3565, 0.5846]], "relaxed_in": "r²SCAN+rVV10", "before_relaxation": {"source": "a calculated one from the Open Quantum Materials Database", "space_group": "Cm", "cell": {"a": 7.602, "b": 12.615, "c": 7.464, "beta": 92.27}, "sites": [["Cs", "2a", 0, 0, 0], ["Cs", "2a", 0.2953, 0, 0.638], ["Cs", "4b", 0.138, 0.2913, 0.8188], ["Cs", "4b", 0.1395, 0.2625, 0.3243], ["Cd", "2a", 0.428, 0, 0.1467], ["Cd", "2a", 0.8456, 0, 0.5138], ["O", "2a", 0.5826, 0, 0.3945], ["O", "4b", 0.3179, 0.1414, 0.0357], ["O", "4b", 0.4622, 0.355, 0.5961]]}}, "values": {"formation_energy_eV_per_atom": -1.26, "energy_above_hull_meV_per_atom": 28, "cohesive_energy_eV_per_atom": 2.92, "band_gap_eV": 1.8, "gap_is_direct": false, "least_direct_gap_eV": 1.96, "density_g_per_cm3": 5.24, "volume_Å3_per_atom": 26.86, "magnetic_order": "none", "dimensions_of_bonding": 3, "is_polar": true, "nearest_neighbours_Å": {"Cd–O": 2.08, "Cs–O": 2.79}, "neighbours": {"Cs1": "5 O (2 at 2.97, 2 at 3.58 and 1 at 3.92 Å, the nearest two 71° apart), 3 Cd (1 at 3.41, 1 at 3.81 and 1 at 3.88 Å) and 1 Cs at 3.60 Å [4 more O at 4.70 to 4.78 Å]", "Cs2": "5 O (1 at 3.00, 2 at 3.13 and 2 at 3.41 Å)", "Cs3": "4 O at 2.79 to 3.07 Å [CsO₄, with angles of 97 to 145°]", "Cs4": "5 O at 2.89 to 3.55 Å", "Cd1 and Cd2": "3 O at 2.08 to 2.14 Å [CdO₃ trigonal plane]", "O1": "2 Cd at 2.12 and 2.14 Å (158° apart) and 4 Cs (1 at 3.00, 2 at 3.02 and 1 at 3.92 Å)", "O2": "1 Cd at 2.10 Å and 6 Cs (4 at 2.80 to 3.03 and 2 at 3.41 to 3.55 Å)", "O3": "1 Cd at 2.08 Å and 6 Cs at 2.79 to 3.58 Å"}, "lowest_mixture_of_other_formulas": [{"formula": "Cs4CdO3", "space_group": "P-1", "share_of_atoms": 0.615, "formation_energy_eV_per_atom": -1.278, "structure_is_by_analogy": true}, {"formula": "Cs2CdO2", "space_group": "Pbcn", "share_of_atoms": 0.385, "formation_energy_eV_per_atom": -1.303, "structure_is_by_analogy": true}], "energy_above_that_mixture_meV_per_atom": 28}, "notes_on_the_results": {"notes": ["Through its 3 O, each Cd shares a corner with 1 Cd (Cd–O–Cd 158°). That count leaves out Cs.", "No moments survive from a start with parallel spins.", "The band gap is indirect, from a point near k = (0.49, 0, 0.12) to Γ. The least direct gap lies at Γ. Here k is in the reciprocal axes of the conventional cell."], "on_the_method": {"known_error": "On compounds with a large volume per atom in our tests, it missed measured formation enthalpies by 0.06 eV per atom and volumes by 1.7% on average. Its competing phases and elements may have used any of our builds. Put on one zero, their energies agreed within 0.13 meV per atom in nine of ten, but about one magnetic run in fifty ended in another state."}}, "run_times": {"relaxation_and_ground_state": ["The learned potential PET-MAD, first guess at the structure, which DFT may not use (13 atoms): 14 s on 4 vCPUs (AMD EPYC).", "r²SCAN+rVV10 single point (13 atoms, 3×3×3 k-mesh, spin-polarised): 38 s on 4 vCPUs (Intel Xeon).", "r²SCAN+rVV10 single point (13 atoms, 5×5×5 k-mesh): 26 s on 16 vCPUs (Intel Xeon).", "r²SCAN+rVV10 relaxation (13 atoms, 3×3×3 k-mesh, 7 steps): 10 s on 16 vCPUs (Intel Xeon).", "r²SCAN+rVV10 single point with band energies (13 atoms, 3×3×3 k-mesh, bands at 68 k-points): 20 s on 16 vCPUs (Intel Xeon).", "r²SCAN+rVV10 single point with band energies (13 atoms, 3×3×3 k-mesh, bands at 15 k-points): 30 s on 4 vCPUs (Intel Xeon).", "Together these used 20 vCPU-minutes."]}}